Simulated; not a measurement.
{"formula": "Pd6BiSb", "space_group": "Pmma", "property": "Bader charges", "method": {"name": "r²SCAN, with Bader's analysis of the density", "program": "our DFT code", "known_error": "In our tests on over 100 crystals, our DFT code's and VASP's mean charges of an element differed by 0.01 e in the median, and by about 0.3 e at most, in perchlorates, where our DFT code's match a calculation with all the electrons."}, "notes": ["A Bader charge is not an oxidation state: in a salt it's usually smaller, and in an alloy it also counts how the atoms share the space.", "Our own script averages the atoms' charges, and gives any maximum of the density on a bond between two like atoms of a non-metal or metalloid to those atoms.", "Electrons between the atoms, as in an electride, count as an atom's unless the density has a maximum there.", "The values leave out spin–orbit coupling."], "values": {"mean_charges_e": {"Pd": -0.2, "Bi": 0.64, "Sb": 0.56}, "mean_basin_volumes_Å3": {"Pd": 16.2, "Bi": 18.8, "Sb": 17.9}}, "structure": {"cell": {"a": 9.357, "b": 5.795, "c": 4.94}, "sites": [["Pd", "2a", 0, 0, 0], ["Pd", "2f", 0.25, 0.5, 0.36], ["Pd", "4h", 0, 0.2435, 0.5], ["Pd", "4k", 0.25, 0.2441, 0.8483], ["Bi", "2b", 0, 0.5, 0], ["Sb", "2e", 0.25, 0, 0.3614]], "relaxed_in": "r²SCAN", "starting_structure": "a calculated one, made by putting other elements into a structure from the Materials Project or the Crystallography Open Database and relaxing it with the learned potential PET-OMat"}, "ground_state": {"method": "r²SCAN", "program": "our DFT code", "energy_above_hull_meV_per_atom": 27, "magnetic_order": "none"}, "run_times": {"this_property": ["Our DFT code, r²SCAN single point with Bader charges (16 atoms, 336 k-points): 27 s on 16 vCPUs (Intel Xeon)."]}}